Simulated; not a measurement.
{"formula": "ZrTe2", "space_group": "P-3m1", "property": "lattice thermal conductivity", "of": {"temperature_K": 300}, "method": {"name": "the phonons' Boltzmann equation with three-phonon, four-phonon and isotope scattering but none by electrons, and wave-like tunnelling between branches, on forces from r²SCAN+rVV10", "program": "The DFT code, phono3py 4.13 and FourPhonon 1.3, with our own scripts for the force constants", "known_error": "In our test on six metals, against the lattice's part in published calculations that have the electrons' scattering, three came within 15% and three were about 2 to 4 times too high, and four carbides and nitrides that we checked for their high values were 4 to 9 times too high."}, "notes": ["The conductivity is a mean over directions, for the perfect lattice as it is at 0 K, whether or not that survives to this temperature.", "The force constants were fitted to the forces in 96 randomly displaced supercells, without the long-range forces of Born charges, which need a gap.", "Across weak bonds the value is the least sure: in three layered crystals, other random supercells moved it by 11 to 24%, and the ratio of the best direction to the worst by up to 37%.", "The strongest bonds set the cubic forces' share, which says little of a loosely held atom.", "The carriers' medians are weighted by the heat that each mode carries, and that of the free path needn't be the product of the other two. These medians follow whichever modes still carry the heat, so more scattering can raise them.", "The carriers' speed along a direction is only its part that way, and the figures that name no direction are of the mean.", "Branches are counted from the lowest at each wavevector.", "The phonons' mesh has 5,733 wavevectors, and a listed mode's share of the heat is that of all its equivalent wavevectors together. The modes nearest Γ also stand for the longer waves that the mesh misses, so their shares, and those of the lowest frequencies, depend on the mesh.", "Tunnelling between branches is in the conductivity, and is left out of the shares of the heat and of the medians. Tunnelling isn't calculated again for any figure in grains, with one isotope or without four-phonon scattering.", "The grains' walls are taken to scatter every phonon.", "The heat capacity and the diffusivity too are the vibrations' alone.", "The supercells' electrons are smeared by 0.2 eV, which weakens any anomaly that comes from the Fermi surface.", "Wavevectors q are in the reciprocal axes of the conventional cell.", "The values leave out spin–orbit coupling."], "caution": "Some of these results are doubtful; see the notes after them.", "structure": {"cell": {"a": 3.991, "c": 6.723}, "sites": [["Zr", "1a", 0, 0, 0], ["Te", "2d", "1/3", "2/3", 0.2631]], "relaxed_in": "r²SCAN+rVV10", "starting_structure": "a calculated one from the Materials Project"}, "values": {"conductivity_W_per_m_K": 6.5, "conductivity_by_axis_W_per_m_K": {"a": 8.9, "b": 8.9, "c": 1.6}, "isotopically_pure_conductivity_W_per_m_K": 6.6, "conductivity_in_100_nm_grains_W_per_m_K": 4.2, "lattice_thermal_diffusivity_mm2_per_s": 5.0, "isochoric_heat_capacity_MJ_per_m3_K": 1.3, "heat_carriers": {"median_free_path_nm": 44, "median_speed_km_per_s": 1.8, "median_lifetime_ps": 19, "percent_of_heat_capacity_that_carries_half_the_heat": 4.1}, "heat_carriers_along_the_best_direction": {"median_speed_km_per_s": 1.5, "median_lifetime_ps": 18, "percent_of_heat_capacity_that_carries_half_the_heat": 2.9}, "heat_carriers_along_the_worst_direction": {"median_speed_km_per_s": 1.0, "median_lifetime_ps": 52, "percent_of_heat_capacity_that_carries_half_the_heat": 0.35}, "frequency_below_which_heat_is_carried_cm-1": {"50%": 45, "90%": 115}, "percent_of_heat_by_frequency_cm-1": {"0 to 20": 16, "20 to 40": 27, "40 to 60": 25, "60 to 80": 15, "80 to 100": 5, "100 to 120": 2, "120 to 140": 3, "140 to 160": 3, "over 160": 4}, "percent_of_heat_by_branch": {"1": 28, "2": 28, "3": 33, "4": 1, "5": 1, "6": 2, "7 to 9": 8}, "modes_that_carry_the_most_heat": [{"branch": 3, "at": "q = (1/21, 0, 0)", "equivalent_wavevectors": 6, "frequency_cm-1": 16, "speed_km_per_s": 3.5, "lifetime_ps": 110, "percent_of_heat": 2.0}, {"branch": 3, "at": "q = (1/21, 0, 1/13)", "equivalent_wavevectors": 6, "frequency_cm-1": 17, "speed_km_per_s": 3.1, "lifetime_ps": 150, "percent_of_heat": 1.8}, {"branch": 2, "at": "q = (1/21, 0, 0)", "equivalent_wavevectors": 6, "frequency_cm-1": 10, "speed_km_per_s": 2.2, "lifetime_ps": 200, "percent_of_heat": 1.5}, {"branch": 2, "at": "q = (0, 1/21, 1/13)", "equivalent_wavevectors": 6, "frequency_cm-1": 10, "speed_km_per_s": 1.9, "lifetime_ps": 280, "percent_of_heat": 1.3}, {"branch": 3, "at": "q = (1/21, 1/21, 1/13)", "equivalent_wavevectors": 12, "frequency_cm-1": 29, "speed_km_per_s": 3.2, "lifetime_ps": 44, "percent_of_heat": 0.9}, {"branch": 3, "at": "q = (0, 1/21, 1/13)", "equivalent_wavevectors": 6, "frequency_cm-1": 19, "speed_km_per_s": 3.3, "lifetime_ps": 60, "percent_of_heat": 0.8}, {"branch": 1, "at": "q = (0, 1/21, 1/13)", "equivalent_wavevectors": 6, "frequency_cm-1": 10, "speed_km_per_s": 1.7, "lifetime_ps": 210, "percent_of_heat": 0.8}, {"branch": 3, "at": "q = (0, 0, 1/13)", "equivalent_wavevectors": 2, "frequency_cm-1": 9, "speed_km_per_s": 2.4, "lifetime_ps": 270, "percent_of_heat": 0.7}], "heat_capacity_weighted_anharmonic_linewidth_percent_of_frequency": 1.5, "cubic_forces_at_classical_thermal_displacements_percent_of_harmonic": 19, "four_phonon_percent_of_heat_carrying_phonons_scattering": 5, "tunnelling_percent_of_conductivity": 1}, "ground_state": {"method": "r²SCAN+rVV10", "program": "dft", "energy_above_hull_meV_per_atom": 0, "magnetic_order": "none"}, "notes_on_the_results": {"notes": ["In r²SCAN+rVV10 the crystal has no gap, or one of under 0.1 eV. Heat that electrons carry, which is most of a good metal's, is left out, and so is their scattering of phonons. In our test, InAs, InSb and black phosphorus, whose calculated gaps are under 0.1 eV, came within 13% of their measured conductivities. Cu, TiC and θ-TaN came within 15% of the lattice's part in published calculations that have that scattering, but W was 4 times as high. Al was about 2 to 3.5 times as high as published even without it.", "The conductivity would be 7% higher without four-phonon scattering, and 9% lower in the relaxation-time approximation.", "Our own correction for the longest sound waves, which phono3py's mesh samples poorly, gives 5% of the conductivity.", "A separate calculation of its harmonic spectrum, by frozen waves, found no imaginary mode at its own wavevectors.", "The remaining notes are on the crystal's structure and ground state.", "Spin–orbit coupling takes the ground state's density of states at the Fermi level from 0.20 to 0.26 per eV per atom."]}, "run_times": {"this_property": ["Drawing of randomly displaced supercells: 1 s on 4 vCPUs (AMD EPYC).", "r²SCAN+rVV10 single point, 100 runs: from 13 s (18 atoms, 36 k-points) to 96 s (30 atoms, 4×4×4 k-mesh) on 16 vCPUs, summing to 53 min.", "phono3py and FourPhonon, phonon Boltzmann transport with three-phonon scattering and randomly sampled four-phonon processes, after a fit of force constants to given forces (3 atoms, 5,733 three-phonon q-points): 6.0 min on 16 vCPUs (Intel Xeon).", "Together these used 16 vCPU-hours."]}}